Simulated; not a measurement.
{"step": "CHC(CF3)O* → CC(CF3)O* + H*", "face": "Ir(111)", "about": "Part of a network of reactions for the thermal atomic layer deposition of Ir on itself. The slab was cut from the crystal at rev-vdW-DF2's lattice (a = 3.859 Å), and is 11.1 Å thick, with its lowest 67% of atoms held. In rev-vdW-DF2's tests of this slab with Cl, CO and an adatom, a finer k-mesh than the energies' moved an energy of adsorption by up to 0.02 eV (1.0%), a wider cell (where the site was the same) by 0.05 eV (2.3%), and more held layers by 0.06 eV (2.9%), where the percentages are of those energies' mean size.", "method": "Plane-wave PAW DFT in our DFT code. rev-vdW-DF2 made the structures and vibrations, from starts that learned potentials proposed, and r²SCAN+rVV10, optB88-vdW and RPBE are single points on those structures. optB88-vdW is close kin to rev-vdW-DF2, so their agreement shows little, and RPBE has no dispersion, so it binds large fragments too weakly. A star marks what is adsorbed. Each fragment is alone in its cell on a clean face, where a film that grows is crowded and rough. Energies are electronic, with no zero-point energy unless they say so. The slab is Ir96, with its lowest 64 atoms held, in a cell of 1.03 nm² by 30 Å, with a dipole correction. Its k-mesh is 2×2 shifted for structures and 3×3 shifted for energies, which are extrapolated from a Gaussian smearing of 0.2 eV. Each energy had a search for lower electronic states. rev-vdW-DF2's also tested for a magnet, and the other methods have spin only where it found one. Wavenumbers are with the slab held still, so by the reduced mass the stretch of a bond to one of its atoms is too low, by up to about half where that atom is much the lighter. Reactants and products are each at their lowest found, and apart, from runs that aren't among those timed here. Atoms count as bonded within 1.22 times the sum of their covalent radii plus 0.1 Å, and hollows of different stacking aren't told apart.", "search": "The learned potential PET-MAD began 18 scans and 40 guesses with the bonds half made, and refined the lowest, which it also tried at 24 other places. Another learned potential climbed from 32 copies of the lowest tops. DFT tried 2 of the lowest paths, and a lower one may exist. Moves between sites and conformers are taken to be faster than the step. One calculator jumped between all these structures, which is the likely cause of any warning on its trajectory's energy.", "known_errors": ["Against 15 barriers of small molecules on Ru, Rh, Ir and NiAl, derived from measurements (three are those of functionals that match molecular beams, one of them RPBE), the mean absolute error was 0.41 eV (46% of the mean size) in rev-vdW-DF2, 0.50 (55%) in r²SCAN+rVV10, 0.35 (39%) in optB88-vdW and 0.16 (18%) in RPBE. On average rev-vdW-DF2 put the 7 from the gas 0.56 eV (77%) too low, the 5 splittings on the surface 0.29 eV (31%) too low and the 3 recombinations 0.28 eV (22%) too high. In rev-vdW-DF2, 29 differences between them of over 0.2 eV (0.87 on average) were 58% off, and 86% had the right sign. So rev-vdW-DF2 missed our pass mark (0.2 eV and 25%, with differences under 50% off and 85% right in sign). RPBE met it. Trends between faces are barely tested. No measured case had a halogen, a precursor or a large ligand, or was on Mo or a silicide.", "A random 162 steps were searched again on PET-MAD alone, about three times as hard and from another seed. In rev-vdW-DF2 its top was over 0.1 eV lower (about 14% of a typical barrier) in 24, and that much higher in 11. Only 10 of the lower ones were converged saddles that lead to the products, and those were at most 0.5 eV lower.", "As a test of the program alone, VASP made r²SCAN+rVV10 single points on the same structures for 1099 steps of smaller fragments without spin. Its barriers differed from our DFT code's by a mean 0.004 eV (0.6% of their mean size), and by at most 0.03."], "outcome": "The top is a saddle that was converged on DFT's forces, with a negative curvature along its mode. DFT relaxations from its two sides gave the structures before and after it. Those could stop at 0.05 eV/Å, so either may be a shelf and no true minimum.", "top_above_the_reactants_eV": {"rev-vdW-DF2": 0.6, "r²SCAN+rVV10": 0.49, "optB88-vdW": 0.71, "RPBE": 0.85, "range": "0.36 eV, 54% of their mean size (0.22 eV without RPBE)"}, "reaction_energy_eV": {"rev-vdW-DF2": 0.11, "r²SCAN+rVV10": -0.02, "optB88-vdW": 0.19, "RPBE": 0.34, "range": "0.36 eV, 218% of their mean size (0.21 eV without RPBE)", "signs": "too near zero to tell"}, "rates": {"about": "By transition-state theory, at kT/h over the highest in free energy of the top and the two sides, with no tunnelling, diffusion or count of equivalent paths. Where two fragments meet, a constant is per site, and is to be multiplied by both coverages. The adsorbate's atoms vibrate harmonically on a rigid slab, with imaginary modes and those under 50 cm⁻¹ raised to that, which understates the entropy of what is loosely bound.", "°C": [200, 300, 400], "forward": {"rev-vdW-DF2_zero_point_change_to_the_top_eV": -0.18, "rev-vdW-DF2_prefactor_over_the_top_at_300_°C_per_s": "6.7e+12", "log10_rate_constant_per_s": {"rev-vdW-DF2": [8.2, 9.1, 9.7], "r²SCAN+rVV10": [9.4, 10.1, 10.6], "optB88-vdW": [7.1, 8.2, 8.9], "RPBE": [5.6, 6.9, 7.9], "range": [3.8, 3.2, 2.7], "range_without_RPBE": [2.3, 1.9, 1.7]}}, "backward": {"rev-vdW-DF2_zero_point_change_to_the_top_eV": -0.03, "rev-vdW-DF2_prefactor_over_the_top_at_300_°C_per_s": "5.8e+12", "log10_rate_constant_per_s": {"rev-vdW-DF2": [7.8, 8.7, 9.3], "r²SCAN+rVV10": [7.7, 8.6, 9.2], "optB88-vdW": [7.6, 8.5, 9.1], "RPBE": [7.7, 8.6, 9.2], "range": [0.2, 0.2, 0.2], "range_without_RPBE": [0.2, 0.2, 0.2]}}}, "in_rev-vdW-DF2": {"apart": {"CHC(CF3)O*": "C to 2 Ir; O to 1 Ir", "CC(CF3)O*": "C to 3 Ir; C to 1 Ir; O to 1 Ir", "H*": "H to 1 Ir"}, "along_the_path": {"before": {"eV_against_the_top_on_the_structures_mesh": -0.51, "parting_C1–H2_Å": 1.1, "bonded": "C to 2 Ir; C to 1 Ir; O to 1 Ir"}, "top": {"eV_against_the_top_on_the_structures_mesh": 0.0, "parting_C1–H2_Å": 1.54, "bonded": "C to 3 Ir; H to 1 Ir; C to 1 Ir; O to 1 Ir"}, "after": {"eV_against_the_top_on_the_structures_mesh": -0.44, "parting_C1–H2_Å": 2.47, "bonded": "C to 3 Ir; H to 1 Ir; C to 1 Ir; O to 1 Ir"}}, "at_the_top": {"bonds_to_the_slab_Å": {"C1–Ir(s)": [1.97, 2.11, 2.11], "H2–Ir(s)": [1.68], "C3–Ir(s)": [2.19], "O4–Ir(s)": [2.09]}, "own_bonds_Å": {"C1–C3": 1.47, "C3–O4": 1.34, "C3–C5": 1.53, "C5–F6": 1.35, "C5–F7": 1.35, "C5–F8": 1.35}, "bader_charge_e": -0.74, "bader_charges_e": {"C1": -0.36, "H2": 0.04, "C3": 0.62, "O4": -0.94, "C5": 1.78, "F6": -0.63, "F7": -0.63, "F8": -0.61}, "work_function_eV": {"clean": 5.75, "with_it": 5.98}, "d_band_centre_of_the_bonded_atoms_when_clean_eV": -2.13, "largest_move_of_a_slab_atom_Å": 0.2, "wavenumbers_cm-1": "892i 45 56 70 166 186 224 282 385 445 462 497 504 544 628 656 669 785 1075 1089 1104 1141 1260 1864", "structure_Å": "C1 0.00 0.00 1.32; H2 0.13 -1.44 1.84; C3 0.78 1.00 2.06; O4 0.36 2.27 2.07; C5 1.62 0.64 3.29; F6 2.03 -0.65 3.25; F7 2.71 1.43 3.39; F8 0.88 0.80 4.41; Ir(s) -1.36 0.59 0.03; Ir(s) 0.11 -1.78 0.19; Ir(s) 1.57 0.63 0.06; Ir(s) 0.11 2.96 0.12"}}, "run_times": ["a search for a fragment's poses with the learned potential PET-MAD (104 atoms): 893 s on 16 vCPUs (AMD EPYC).", "a search for a step's saddles with the learned potential PET-MAD (104 atoms): 2,130 s on 16 vCPUs (AMD EPYC).", "rev-vdW-DF2 search for a saddle and its ends in our DFT code, with the learned potential PET-MAD choosing the steps (104 atoms): 843 s on 16 vCPUs (AMD EPYC).", "rev-vdW-DF2 relaxation of a slab in our DFT code (96 atoms): 58 s on 16 vCPUs (AMD EPYC).", "rev-vdW-DF2 single point on a slab in our DFT code, with a search for lower electronic states, 3 runs (96 to 104 atoms): 37 to 1,295 s each on 16 vCPUs (AMD EPYC, Intel Xeon).", "r²SCAN+rVV10 single point on a slab in our DFT code, with a search for lower electronic states, 2 runs (96 to 104 atoms): 276 to 290 s each on 16 vCPUs (AMD EPYC).", "optB88-vdW single point on a slab in our DFT code, with a search for lower electronic states, 2 runs (96 to 104 atoms): 70 to 370 s each on 16 vCPUs (AMD EPYC, Intel Xeon).", "RPBE single point on a slab in our DFT code, with a search for lower electronic states, 2 runs (96 to 104 atoms): 52 to 181 s each on 16 vCPUs (AMD EPYC, Intel Xeon).", "searches for saddles and their ends with a learned potential, and not DFT (104 atoms): 20 s on one shared H100.", "rev-vdW-DF2 force constants of an adsorbate by finite differences in our DFT code, 2 runs (104 atoms): 663 to 1,264 s each on 16 vCPUs (AMD EPYC, Intel Xeon)."]}